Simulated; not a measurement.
{"series": "CH3C(CH2)OH*, on the clean faces of conductors", "what_changes": "the face", "about": "These values are gathered from the members' own records, and the series may have further members that aren't given here. A pair of members is compared in the methods that have both. The methods disagree on it if two put it in opposite orders, each by more than any stated margin, and it's otherwise too close to tell if one is within that margin. Signs are counted likewise. A percentage is null where the mean size is within the margin. Agreement between methods doesn't show that they're right.", "quantities": [{"quantity": "the energy of CH3C(CH2)OH(g) → CH3C(CH2)OH*, in eV", "methods_and_checks": ["Plane-wave PAW DFT. rev-vdW-DF2 made the structures and vibrations, from starts that learned potentials proposed, and r²SCAN+rVV10, optB88-vdW and RPBE are single points on those structures. optB88-vdW is close kin to rev-vdW-DF2, so their agreement shows little, and RPBE has no dispersion, so it binds large fragments too weakly. A star marks what is adsorbed. Each fragment is alone in its cell on a clean face, where a film that grows is crowded and rough. Energies are electronic, with no zero-point energy unless they say so. Against 9 binding energies of H, O and small molecules on Ru, Rh and Ir, derived from measurements, the mean absolute error was 0.33 eV (29% of the mean size) in rev-vdW-DF2, 0.49 (43%) in r²SCAN+rVV10, 0.33 (29%) in optB88-vdW and 0.29 (25%) in RPBE. In rev-vdW-DF2, all of them were too strong. RPBE's error is mostly that of NH₃ and two alkanes, which it binds too weakly or not at all. In rev-vdW-DF2, 7 differences between them of over 0.2 eV (0.61 on average) were 25% off, and 100% had the right sign. So rev-vdW-DF2 missed our pass mark (0.2 eV and 25%, with differences under 50% off and 85% right in sign). Trends between faces are barely tested. No measured case had a halogen, a precursor or a large ligand, or was on Mo or a compound."], "members": [{"member": "Co(0001)", "rev-vdW-DF2": -1.16, "r²SCAN+rVV10": -1.31, "optB88-vdW": -1.08, "RPBE": 0.15}, {"member": "CoAl(110)", "rev-vdW-DF2": -1.57, "r²SCAN+rVV10": -1.88, "optB88-vdW": -1.44, "RPBE": -0.39}, {"member": "CoSi₂(110)", "rev-vdW-DF2": -1.28, "r²SCAN+rVV10": -1.51, "optB88-vdW": -1.38, "RPBE": -0.32}, {"member": "CoSi₂(111)", "rev-vdW-DF2": -0.81, "r²SCAN+rVV10": -0.98, "optB88-vdW": -0.81, "RPBE": -0.09}, {"member": "CsCl-type RuSi(110)", "rev-vdW-DF2": -0.92, "r²SCAN+rVV10": -1.04, "optB88-vdW": -0.93, "RPBE": 0.0}, {"member": "Cu(111)", "rev-vdW-DF2": -0.61, "r²SCAN+rVV10": -0.83, "optB88-vdW": -0.67, "RPBE": 0.22}, {"member": "Ir(100)", "rev-vdW-DF2": -1.83, "r²SCAN+rVV10": -2.15, "optB88-vdW": -1.79, "RPBE": -0.61}, {"member": "Ir(111)", "rev-vdW-DF2": -1.58, "r²SCAN+rVV10": -1.89, "optB88-vdW": -1.53, "RPBE": -0.3}, {"member": "Ir(211)", "rev-vdW-DF2": -2.11, "r²SCAN+rVV10": -2.47, "optB88-vdW": -2.07, "RPBE": -1.01}, {"member": "MnP-type RhSi(011)", "rev-vdW-DF2": -1.1, "r²SCAN+rVV10": -1.28, "optB88-vdW": -1.11, "RPBE": -0.26}, {"member": "Mo(110)", "rev-vdW-DF2": -1.89, "r²SCAN+rVV10": -2.12, "optB88-vdW": -1.82, "RPBE": -0.69}, {"member": "Ni(111)", "rev-vdW-DF2": -1.12, "r²SCAN+rVV10": -1.28, "optB88-vdW": -1.05, "RPBE": 0.07}, {"member": "NiAl(100)", "rev-vdW-DF2": -2.29, "r²SCAN+rVV10": -2.52, "optB88-vdW": -2.39, "RPBE": -1.31}, {"member": "NiSi(111)", "rev-vdW-DF2": -1.75, "r²SCAN+rVV10": -2.09, "optB88-vdW": -1.75, "RPBE": -0.68}, {"member": "Pt(111)", "rev-vdW-DF2": -1.51, "r²SCAN+rVV10": -1.82, "optB88-vdW": -1.51, "RPBE": -0.38}, {"member": "Rh(111)", "rev-vdW-DF2": -1.36, "r²SCAN+rVV10": -1.64, "optB88-vdW": -1.34, "RPBE": -0.1}, {"member": "Rh(211)", "rev-vdW-DF2": -1.79, "r²SCAN+rVV10": -2.09, "optB88-vdW": -1.79, "RPBE": -0.7}, {"member": "RhAl(110)", "rev-vdW-DF2": -1.1, "r²SCAN+rVV10": -1.29, "optB88-vdW": -1.06, "RPBE": -0.03}, {"member": "Ru(0001)", "rev-vdW-DF2": -1.56, "r²SCAN+rVV10": -1.87, "optB88-vdW": -1.45, "RPBE": -0.27}, {"member": "Ru(10-11)", "rev-vdW-DF2": -1.75, "r²SCAN+rVV10": -2.05, "optB88-vdW": -1.66, "RPBE": -0.5}, {"member": "Ru(10-15)", "rev-vdW-DF2": -1.94, "r²SCAN+rVV10": -2.23, "optB88-vdW": -1.93, "RPBE": -0.87}, {"member": "RuAl(100)", "rev-vdW-DF2": -1.35, "r²SCAN+rVV10": -1.28, "optB88-vdW": -1.48, "RPBE": -0.54}, {"member": "RuAl(110)", "rev-vdW-DF2": -1.41, "r²SCAN+rVV10": -1.58, "optB88-vdW": -1.31, "RPBE": -0.26}, {"member": "W(110)", "rev-vdW-DF2": -2.04, "r²SCAN+rVV10": -2.38, "optB88-vdW": -1.93, "RPBE": -0.86}, {"member": "η₂-CuAl(001)", "rev-vdW-DF2": -1.71, "r²SCAN+rVV10": -1.79, "optB88-vdW": -1.86, "RPBE": -0.76}], "agreement": {"margin": 0.05, "all methods but RPBE": {"on_each_member's_sign": {"agree": 25, "disagree": 0}, "on_each_pair's_order": {"agree": 254, "disagree": 12, "too_close_to_tell": 34}}, "all methods": {"on_each_member's_sign": {"agree": 20, "disagree": 3, "too_close_to_tell": 2}, "on_each_pair's_order": {"agree": 237, "disagree": 32, "too_close_to_tell": 31}}, "r²SCAN+rVV10 against rev-vdW-DF2": {"on_each_member's_sign": {"agree": 25, "disagree": 0}, "on_each_pair's_order": {"agree": 268, "disagree": 4, "too_close_to_tell": 28}, "mean_difference": -0.233, "mean_absolute_difference_as_percent_of_the_mean_size": 15.9, "mean_absolute_difference_in_changes_between_members_as_percent_of_their_mean_size": 22.1}, "optB88-vdW against rev-vdW-DF2": {"on_each_member's_sign": {"agree": 25, "disagree": 0}, "on_each_pair's_order": {"agree": 265, "disagree": 5, "too_close_to_tell": 30}, "mean_difference": 0.016, "mean_absolute_difference_as_percent_of_the_mean_size": 4.0, "mean_absolute_difference_in_changes_between_members_as_percent_of_their_mean_size": 17.6}, "RPBE against rev-vdW-DF2": {"on_each_member's_sign": {"agree": 20, "disagree": 3, "too_close_to_tell": 2}, "on_each_pair's_order": {"agree": 248, "disagree": 21, "too_close_to_tell": 31}, "mean_difference": 1.08, "mean_absolute_difference_as_percent_of_the_mean_size": 72.1, "mean_absolute_difference_in_changes_between_members_as_percent_of_their_mean_size": 38.9}}}]}